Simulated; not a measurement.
{"formula": "LaAuSn", "space_group": "F-43m", "property": "dielectric response", "method": {"name": "r²SCAN perturbation theory, at 0 K", "program": "dft"}, "notes": ["The indices and the reflectance, at normal incidence, hold well below the gap and above the vibrations, and the polarisability is by Clausius and Mossotti's relation.", "The listed frequencies are harmonic, at Γ and transverse, with each degenerate set given once. Stability away from Γ wasn't calculated.", "The static permittivity is for a cell that keeps its shape, so it leaves out any part from a piezoelectric strain.", "The remaining notes are on the crystal's structure and ground state.", "The ground state's two gaps alone don't show whether spin–orbit coupling has inverted the bands.", "In an intermetallic compound, boride, carbide or silicide of a transition metal, the gap in r²SCAN can be too wide as well as too narrow.", "With spin–orbit coupling a gap in r²SCAN is usually too narrow, unless the bands are inverted, so it needn't be nearer the real one than the gap without."], "caution": "Some of these results are doubtful; see the notes after them.", "structure": {"cell": {"a": 6.967}, "sites": [["La", "4a", 0, 0, 0], ["Au", "4c", 0.25, 0.25, 0.25], ["Sn", "4b", 0.5, 0.5, 0.5]], "relaxed_in": "r²SCAN", "starting_structure": "a calculated one from the Open Quantum Materials Database"}, "values": {"static_permittivity": 26.1, "electronic_permittivity": 25.7, "ionic_permittivity": 0.47, "refractive_index": 5.07, "principal_refractive_indices": [5.067, 5.067, 5.067], "birefringence": 0.0, "reflectance_below_the_gap": 0.449, "electronic_polarisability_Å3_per_formula_unit": 18.0, "static_permittivity_tensor": [[26.1, 0, 0], [0, 26.1, 0], [0, 0, 26.1]], "electronic_permittivity_tensor": [[25.7, 0, 0], [0, 25.7, 0], [0, 0, 25.7]], "born_charges_e": [{"site": "La", "mean": 1.16}, {"site": "Au", "mean": -0.45}, {"site": "Sn", "mean": -0.71}], "infrared_active_frequencies_cm-1": [104, 136], "permittivity_that_each_adds": [0.0, 0.47], "other_optical_frequencies_cm-1": [], "highest_polar_longitudinal_frequency_cm-1": 137}, "ground_state": {"method": "r²SCAN", "program": "dft", "energy_above_hull_meV_per_atom": 0, "magnetic_order": "none"}, "notes_on_the_results": {"notes": ["The k-mesh may be coarse for the vibrations. It wasn't refined further, since a small error in their forces would change the static permittivity by under 4%.", "The least direct gap is only 0.36 eV in r²SCAN, whose gaps are usually too narrow, so the electronic permittivity and the figures that grow with it may be too large. In our tests r²SCAN's ε∞ was 7% above measurement in GaAs, but 29% in Cu₂O, whose band edge has d states.", "Of the 0.47 that the ions add to the mean permittivity, 0.47 comes from the vibration at 136 cm⁻¹ (kinetic energy 62% La and 33% Sn). The polar vibrations' mean frequency, weighted by what each adds and taken over inverse squares, is 136 cm⁻¹.", "The lowest optical vibration's kinetic energy is 52% Au and 41% Sn, and the highest one's 62% La and 33% Sn.", "Spin–orbit coupling more than halves the gap in r²SCAN, so these values, which leave it out, may be far off.", "With so narrow a gap the electronic permittivity can be far off."], "on_the_method": {"known_error": "In our tests against measurements, in r²SCAN, electronic permittivities over 5, in transition metals' compounds, were typically 16% too high (12 crystals), and static ones from 20 to 40 were 16% off (20, mostly measured at room temperature)."}}, "run_times": {"this_property": ["r²SCAN DFPT Γ-point phonons, permittivity and Born charges with their ground state (3 atoms, 432 k-points, 22×22×22 k-mesh for the density and further k-points of its own for the field's response): 43 s on 4 vCPUs (AMD EPYC)."]}}